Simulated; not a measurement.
{"series": "the step X–H + H₂O → X–OH + H₂ (X is the site's own atom), at the dangling bonds in a stack of HfO₂ on Si(001)", "what_changes": "the site", "about": "These values are gathered from the members' own records, and the series may have further members that aren't given here. A pair of members is compared in the methods that have both. The methods disagree on it if two put it in opposite orders, each by more than any stated margin, and it's otherwise too close to tell if one is within that margin. Signs are counted likewise. A percentage is null where the mean size is within the margin. Agreement between methods doesn't show that they're right.", "quantities": [{"quantity": "the barrier from the start, in eV", "methods_and_checks": ["Plane-wave PAW DFT, with waves that fade out about a cutoff of 510 eV and end at 561, the one k-point (¼, ¼, ¼) and 0.01 eV of Gaussian smearing. A learned potential proposed each route, and r²SCAN and HSE06 each relaxed its ends and its elastic band, unless a member's note says otherwise. The other hybrids are single points on HSE06's path, and the other functionals on r²SCAN's. Each member has its own lowest route, so the partner atoms can differ, as well as what the series changes. A route has a start and an end. Each is this route's own local minimum, with the reactants or the products side by side, and their lowest form can lie well under it. Against 10 measured activation energies of H₂'s reaction with dangling bonds and of the H's loss, with zero-point terms, HSE06 was 0.35 eV off on average (16% of their size). That missed our marks, but beat predicting no change between like cases. The others' mean misses were: HISS 0.36 eV (17%), r²SCAN 0.39 eV (18%). At the Si and Ge of a channel, its barriers counted from H₂ in the gas were on average 0.33 eV too low (21%), and its energies to free an H atom 0.48 eV too high (18%). Some of the measured barriers count from H₂ dissolved in the oxide, which could move that first error by 0.1 eV (6%) either way. Those are all in Si, SiGe, SiC or SiO₂, and no other material's, passivant's or step's energy was checked."], "members": [{"member": "a dangling bond on Si, backed by three Si, at H111, 0.6 Å into the Si from interface 1, the upper (001) face of Si under HfO₂", "note": "In HSE06 the program warned that an end may lie above its minimum, which would make the barrier from it too low.", "HSE06": 1.91, "HISS": 2.08, "r²SCAN": 1.76, "r²SCAN+rVV10": 1.72, "RPBE": 1.59}, {"member": "a dangling bond on Si, backed by three Si, at H124, 0.7 Å into the Si from interface 2, the lower (001) face of Si under HfO₂", "note": "In HSE06 and r²SCAN the program warned that an end may lie above its minimum, which would make the barrier from it too low. In HSE06 the path passes a well of at least 0.38 eV, so it is more than one step, and only one of its tops was climbed. In HSE06 the path dips at least 0.38 eV under its end on that side of the top, so the barrier from that dip is higher. In r²SCAN the path passes a well of at least 0.52 eV, so it is more than one step, and only one of its tops was climbed. In r²SCAN the path dips at least 0.39 eV under its end on that side of the top, so the barrier from that dip is higher.", "HSE06": 0.74, "HISS": 0.85, "r²SCAN": 0.75, "r²SCAN+rVV10": 0.74, "RPBE": 0.57}, {"member": "a dangling bond on Si, backed by two Si and one O, at H113, 0.4 Å into the Si from interface 1, the upper (001) face of Si under HfO₂", "note": "The two functionals' paths differ, so only the values on HSE06's are given here. In r²SCAN the path passes a well of at least 0.24 eV, so it is more than one step, and only one of its tops was climbed. In r²SCAN another route's start, with the reactants placed otherwise, lies 0.55 eV under this one's, so the barrier from there is that much higher. The two paths differ in whether Hf163–O239, O114–Hf163 and Hf163–O195 change, so some of the functionals' spread may come from that. HSE06's start relaxed to another structure than r²SCAN's, with an atom over 0.7 Å away, so their reaction energies and the barriers from there can't be compared.", "HSE06": 1.57, "HISS": 1.67}, {"member": "a dangling bond on Si, backed by two Si and one O, at H122, 0.6 Å into the Si from interface 2, the lower (001) face of Si under HfO₂", "note": "In HSE06 the path passes a well of at least 0.26 eV, so it is more than one step, and only one of its tops was climbed.", "HSE06": 1.71, "HISS": 1.9, "r²SCAN": 1.67, "r²SCAN+rVV10": 1.67, "RPBE": 1.49}], "agreement": {"margin": 0.05, "all methods": {"on_each_member's_sign": {"agree": 4, "disagree": 0}, "on_each_pair's_order": {"agree": 5, "disagree": 0, "too_close_to_tell": 1}}, "HISS against HSE06": {"on_each_member's_sign": {"agree": 4, "disagree": 0}, "on_each_pair's_order": {"agree": 6, "disagree": 0}, "mean_difference": 0.142, "mean_absolute_difference_as_percent_of_the_mean_size": 9.6, "mean_absolute_difference_in_changes_between_members_as_percent_of_their_mean_size": 9.0}, "r²SCAN against HSE06": {"on_each_member's_sign": {"agree": 3, "disagree": 0}, "on_each_pair's_order": {"agree": 3, "disagree": 0}, "mean_difference": -0.06, "mean_absolute_difference_as_percent_of_the_mean_size": 4.6, "mean_absolute_difference_in_changes_between_members_as_percent_of_their_mean_size": 13.7}, "r²SCAN+rVV10 against HSE06": {"on_each_member's_sign": {"agree": 3, "disagree": 0}, "on_each_pair's_order": {"agree": 2, "disagree": 0, "too_close_to_tell": 1}, "mean_difference": -0.0767, "mean_absolute_difference_as_percent_of_the_mean_size": 5.3, "mean_absolute_difference_in_changes_between_members_as_percent_of_their_mean_size": 16.2}, "RPBE against HSE06": {"on_each_member's_sign": {"agree": 3, "disagree": 0}, "on_each_pair's_order": {"agree": 3, "disagree": 0}, "mean_difference": -0.237, "mean_absolute_difference_as_percent_of_the_mean_size": 16.3, "mean_absolute_difference_in_changes_between_members_as_percent_of_their_mean_size": 12.8}}}, {"quantity": "the reverse barrier, in eV", "methods_and_checks": ["Plane-wave PAW DFT, with waves that fade out about a cutoff of 510 eV and end at 561, the one k-point (¼, ¼, ¼) and 0.01 eV of Gaussian smearing. A learned potential proposed each route, and r²SCAN and HSE06 each relaxed its ends and its elastic band, unless a member's note says otherwise. The other hybrids are single points on HSE06's path, and the other functionals on r²SCAN's. Each member has its own lowest route, so the partner atoms can differ, as well as what the series changes. A route has a start and an end. Each is this route's own local minimum, with the reactants or the products side by side, and their lowest form can lie well under it. Against 10 measured activation energies of H₂'s reaction with dangling bonds and of the H's loss, with zero-point terms, HSE06 was 0.35 eV off on average (16% of their size). That missed our marks, but beat predicting no change between like cases. The others' mean misses were: HISS 0.36 eV (17%), r²SCAN 0.39 eV (18%). At the Si and Ge of a channel, its barriers counted from H₂ in the gas were on average 0.33 eV too low (21%), and its energies to free an H atom 0.48 eV too high (18%). Some of the measured barriers count from H₂ dissolved in the oxide, which could move that first error by 0.1 eV (6%) either way. Those are all in Si, SiGe, SiC or SiO₂, and no other material's, passivant's or step's energy was checked."], "members": [{"member": "a dangling bond on Si, backed by three Si, at H111, 0.6 Å into the Si from interface 1, the upper (001) face of Si under HfO₂", "note": "In HSE06 the program warned that an end may lie above its minimum, which would make the barrier from it too low.", "HSE06": 1.68, "HISS": 1.84, "r²SCAN": 1.59, "r²SCAN+rVV10": 1.55, "RPBE": 1.52}, {"member": "a dangling bond on Si, backed by three Si, at H124, 0.7 Å into the Si from interface 2, the lower (001) face of Si under HfO₂", "note": "In HSE06 and r²SCAN the program warned that an end may lie above its minimum, which would make the barrier from it too low. In HSE06 the path passes a well of at least 0.38 eV, so it is more than one step, and only one of its tops was climbed. In HSE06 the path dips at least 0.38 eV under its end on that side of the top, so the barrier from that dip is higher. In r²SCAN the path passes a well of at least 0.52 eV, so it is more than one step, and only one of its tops was climbed. In r²SCAN the path dips at least 0.39 eV under its end on that side of the top, so the barrier from that dip is higher.", "HSE06": 1.48, "HISS": 1.62, "r²SCAN": 1.52, "r²SCAN+rVV10": 1.51, "RPBE": 1.36}, {"member": "a dangling bond on Si, backed by two Si and one O, at H113, 0.4 Å into the Si from interface 1, the upper (001) face of Si under HfO₂", "note": "In r²SCAN the path passes a well of at least 0.24 eV, so it is more than one step, and only one of its tops was climbed. In r²SCAN another route's start, with the reactants placed otherwise, lies 0.55 eV under this one's, so the barrier from there is that much higher. The two paths differ in whether Hf163–O239, O114–Hf163 and Hf163–O195 change, so some of the functionals' spread may come from that. HSE06's start relaxed to another structure than r²SCAN's, with an atom over 0.7 Å away, so their reaction energies and the barriers from there can't be compared.", "HSE06": 2.06, "HISS": 2.16, "r²SCAN": 2.08, "r²SCAN+rVV10": 2.05, "RPBE": 2.09}, {"member": "a dangling bond on Si, backed by two Si and one O, at H122, 0.6 Å into the Si from interface 2, the lower (001) face of Si under HfO₂", "note": "In HSE06 the path passes a well of at least 0.26 eV, so it is more than one step, and only one of its tops was climbed.", "HSE06": 2.49, "HISS": 2.68, "r²SCAN": 2.54, "r²SCAN+rVV10": 2.54, "RPBE": 2.36}], "agreement": {"margin": 0.05, "all methods": {"on_each_member's_sign": {"agree": 4, "disagree": 0}, "on_each_pair's_order": {"agree": 5, "disagree": 0, "too_close_to_tell": 1}}, "HISS against HSE06": {"on_each_member's_sign": {"agree": 4, "disagree": 0}, "on_each_pair's_order": {"agree": 6, "disagree": 0}, "mean_difference": 0.148, "mean_absolute_difference_as_percent_of_the_mean_size": 7.7, "mean_absolute_difference_in_changes_between_members_as_percent_of_their_mean_size": 8.5}, "r²SCAN against HSE06": {"on_each_member's_sign": {"agree": 4, "disagree": 0}, "on_each_pair's_order": {"agree": 6, "disagree": 0}, "mean_difference": 0.005, "mean_absolute_difference_as_percent_of_the_mean_size": 2.6, "mean_absolute_difference_in_changes_between_members_as_percent_of_their_mean_size": 12.9}, "r²SCAN+rVV10 against HSE06": {"on_each_member's_sign": {"agree": 4, "disagree": 0}, "on_each_pair's_order": {"agree": 5, "disagree": 0, "too_close_to_tell": 1}, "mean_difference": -0.015, "mean_absolute_difference_as_percent_of_the_mean_size": 2.9, "mean_absolute_difference_in_changes_between_members_as_percent_of_their_mean_size": 17.0}, "RPBE against HSE06": {"on_each_member's_sign": {"agree": 4, "disagree": 0}, "on_each_pair's_order": {"agree": 6, "disagree": 0}, "mean_difference": -0.095, "mean_absolute_difference_as_percent_of_the_mean_size": 5.7, "mean_absolute_difference_in_changes_between_members_as_percent_of_their_mean_size": 17.0}}}, {"quantity": "the reaction energy, in eV", "methods_and_checks": ["Plane-wave PAW DFT, with waves that fade out about a cutoff of 510 eV and end at 561, the one k-point (¼, ¼, ¼) and 0.01 eV of Gaussian smearing. A learned potential proposed each route, and r²SCAN and HSE06 each relaxed its ends and its elastic band, unless a member's note says otherwise. The other hybrids are single points on HSE06's path, and the other functionals on r²SCAN's. Each member has its own lowest route, so the partner atoms can differ, as well as what the series changes. A route has a start and an end. Each is this route's own local minimum, with the reactants or the products side by side, and their lowest form can lie well under it. Against 10 measured activation energies of H₂'s reaction with dangling bonds and of the H's loss, with zero-point terms, HSE06 was 0.35 eV off on average (16% of their size). That missed our marks, but beat predicting no change between like cases. The others' mean misses were: HISS 0.36 eV (17%), r²SCAN 0.39 eV (18%). At the Si and Ge of a channel, its barriers counted from H₂ in the gas were on average 0.33 eV too low (21%), and its energies to free an H atom 0.48 eV too high (18%). Some of the measured barriers count from H₂ dissolved in the oxide, which could move that first error by 0.1 eV (6%) either way. Those are all in Si, SiGe, SiC or SiO₂, and no other material's, passivant's or step's energy was checked."], "members": [{"member": "a dangling bond on Si, backed by three Si, at H111, 0.6 Å into the Si from interface 1, the upper (001) face of Si under HfO₂", "note": "In HSE06 the program warned that an end may lie above its minimum, which would make the barrier from it too low.", "HSE06": 0.23, "HISS": 0.25, "r²SCAN": 0.16, "r²SCAN+rVV10": 0.17, "RPBE": 0.07}, {"member": "a dangling bond on Si, backed by three Si, at H124, 0.7 Å into the Si from interface 2, the lower (001) face of Si under HfO₂", "note": "In HSE06 and r²SCAN the program warned that an end may lie above its minimum, which would make the barrier from it too low. In HSE06 the path passes a well of at least 0.38 eV, so it is more than one step, and only one of its tops was climbed. In HSE06 the path dips at least 0.38 eV under its end on that side of the top, so the barrier from that dip is higher. In r²SCAN the path passes a well of at least 0.52 eV, so it is more than one step, and only one of its tops was climbed. In r²SCAN the path dips at least 0.39 eV under its end on that side of the top, so the barrier from that dip is higher.", "HSE06": -0.74, "HISS": -0.77, "r²SCAN": -0.78, "r²SCAN+rVV10": -0.77, "RPBE": -0.79}, {"member": "a dangling bond on Si, backed by two Si and one O, at H113, 0.4 Å into the Si from interface 1, the upper (001) face of Si under HfO₂", "note": "The two functionals' paths differ, so only the values on HSE06's are given here. In r²SCAN the path passes a well of at least 0.24 eV, so it is more than one step, and only one of its tops was climbed. In r²SCAN another route's start, with the reactants placed otherwise, lies 0.55 eV under this one's, so the barrier from there is that much higher. The two paths differ in whether Hf163–O239, O114–Hf163 and Hf163–O195 change, so some of the functionals' spread may come from that. HSE06's start relaxed to another structure than r²SCAN's, with an atom over 0.7 Å away, so their reaction energies and the barriers from there can't be compared.", "HSE06": -0.49, "HISS": -0.5}, {"member": "a dangling bond on Si, backed by two Si and one O, at H122, 0.6 Å into the Si from interface 2, the lower (001) face of Si under HfO₂", "note": "In HSE06 the path passes a well of at least 0.26 eV, so it is more than one step, and only one of its tops was climbed.", "HSE06": -0.78, "HISS": -0.78, "r²SCAN": -0.86, "r²SCAN+rVV10": -0.87, "RPBE": -0.86}], "agreement": {"margin": 0.05, "all methods": {"on_each_member's_sign": {"agree": 4, "disagree": 0}, "on_each_pair's_order": {"agree": 5, "disagree": 0, "too_close_to_tell": 1}}, "HISS against HSE06": {"on_each_member's_sign": {"agree": 4, "disagree": 0}, "on_each_pair's_order": {"agree": 5, "disagree": 0, "too_close_to_tell": 1}, "mean_difference": -0.005, "mean_absolute_difference_as_percent_of_the_mean_size": 2.7, "mean_absolute_difference_in_changes_between_members_as_percent_of_their_mean_size": 4.9}, "r²SCAN against HSE06": {"on_each_member's_sign": {"agree": 3, "disagree": 0}, "on_each_pair's_order": {"agree": 2, "disagree": 0, "too_close_to_tell": 1}, "mean_difference": -0.0633, "mean_absolute_difference_as_percent_of_the_mean_size": 10.9, "mean_absolute_difference_in_changes_between_members_as_percent_of_their_mean_size": 4.0}, "r²SCAN+rVV10 against HSE06": {"on_each_member's_sign": {"agree": 3, "disagree": 0}, "on_each_pair's_order": {"agree": 2, "disagree": 0, "too_close_to_tell": 1}, "mean_difference": -0.06, "mean_absolute_difference_as_percent_of_the_mean_size": 10.3, "mean_absolute_difference_in_changes_between_members_as_percent_of_their_mean_size": 5.9}, "RPBE against HSE06": {"on_each_member's_sign": {"agree": 3, "disagree": 0}, "on_each_pair's_order": {"agree": 2, "disagree": 0, "too_close_to_tell": 1}, "mean_difference": -0.0967, "mean_absolute_difference_as_percent_of_the_mean_size": 16.6, "mean_absolute_difference_in_changes_between_members_as_percent_of_their_mean_size": 10.9}}}, {"quantity": "the top's height over the separated reactants, with the site neutral, any molecule in the gas and any carrier at the band edge of Si, in eV", "methods_and_checks": ["Plane-wave PAW DFT, with waves that fade out about a cutoff of 510 eV and end at 561, the one k-point (¼, ¼, ¼) and 0.01 eV of Gaussian smearing. A learned potential proposed each route, and r²SCAN and HSE06 each relaxed its ends and its elastic band, unless a member's note says otherwise. The other hybrids are single points on HSE06's path, and the other functionals on r²SCAN's. Each member has its own lowest route, so the partner atoms can differ, as well as what the series changes. A route has a start and an end. Each is this route's own local minimum, with the reactants or the products side by side, and their lowest form can lie well under it. Against 10 measured activation energies of H₂'s reaction with dangling bonds and of the H's loss, with zero-point terms, HSE06 was 0.35 eV off on average (16% of their size). That missed our marks, but beat predicting no change between like cases. The others' mean misses were: HISS 0.36 eV (17%), r²SCAN 0.39 eV (18%). At the Si and Ge of a channel, its barriers counted from H₂ in the gas were on average 0.33 eV too low (21%), and its energies to free an H atom 0.48 eV too high (18%). Some of the measured barriers count from H₂ dissolved in the oxide, which could move that first error by 0.1 eV (6%) either way. Those are all in Si, SiGe, SiC or SiO₂, and no other material's, passivant's or step's energy was checked."], "members": [{"member": "a dangling bond on Si, backed by three Si, at H111, 0.6 Å into the Si from interface 1, the upper (001) face of Si under HfO₂", "note": "In HSE06 the program warned that an end may lie above its minimum, which would make the barrier from it too low.", "HSE06": 1.98, "HISS": 2.05, "r²SCAN": 1.57, "r²SCAN+rVV10": 1.29, "RPBE": 2.34}, {"member": "a dangling bond on Si, backed by three Si, at H124, 0.7 Å into the Si from interface 2, the lower (001) face of Si under HfO₂", "note": "In HSE06 and r²SCAN the program warned that an end may lie above its minimum, which would make the barrier from it too low. In HSE06 the path passes a well of at least 0.38 eV, so it is more than one step, and only one of its tops was climbed. In HSE06 the path dips at least 0.38 eV under its end on that side of the top, so the barrier from that dip is higher. In r²SCAN the path passes a well of at least 0.52 eV, so it is more than one step, and only one of its tops was climbed. In r²SCAN the path dips at least 0.39 eV under its end on that side of the top, so the barrier from that dip is higher.", "HSE06": 0.28, "HISS": 0.28, "r²SCAN": 0.02, "r²SCAN+rVV10": -0.24, "RPBE": 0.65}, {"member": "a dangling bond on Si, backed by two Si and one O, at H113, 0.4 Å into the Si from interface 1, the upper (001) face of Si under HfO₂", "note": "In r²SCAN the path passes a well of at least 0.24 eV, so it is more than one step, and only one of its tops was climbed. In r²SCAN another route's start, with the reactants placed otherwise, lies 0.55 eV under this one's, so the barrier from there is that much higher. The two paths differ in whether Hf163–O239, O114–Hf163 and Hf163–O195 change, so some of the functionals' spread may come from that. HSE06's start relaxed to another structure than r²SCAN's, with an atom over 0.7 Å away, so their reaction energies and the barriers from there can't be compared.", "HSE06": 1.59, "HISS": 1.58, "r²SCAN": 1.32, "r²SCAN+rVV10": 1.06, "RPBE": 2.15}, {"member": "a dangling bond on Si, backed by two Si and one O, at H122, 0.6 Å into the Si from interface 2, the lower (001) face of Si under HfO₂", "note": "In HSE06 the path passes a well of at least 0.26 eV, so it is more than one step, and only one of its tops was climbed.", "HSE06": 1.68, "HISS": 1.76, "r²SCAN": 1.42, "r²SCAN+rVV10": 1.18, "RPBE": 2.05}], "agreement": {"margin": 0.05, "all methods": {"on_each_member's_sign": {"agree": 3, "disagree": 1}, "on_each_pair's_order": {"agree": 5, "disagree": 1}}, "HISS against HSE06": {"on_each_member's_sign": {"agree": 4, "disagree": 0}, "on_each_pair's_order": {"agree": 6, "disagree": 0}, "mean_difference": 0.035, "mean_absolute_difference_as_percent_of_the_mean_size": 2.9, "mean_absolute_difference_in_changes_between_members_as_percent_of_their_mean_size": 6.6}, "r²SCAN against HSE06": {"on_each_member's_sign": {"agree": 3, "disagree": 0, "too_close_to_tell": 1}, "on_each_pair's_order": {"agree": 6, "disagree": 0}, "mean_difference": -0.3, "mean_absolute_difference_as_percent_of_the_mean_size": 21.7, "mean_absolute_difference_in_changes_between_members_as_percent_of_their_mean_size": 8.9}, "r²SCAN+rVV10 against HSE06": {"on_each_member's_sign": {"agree": 3, "disagree": 1}, "on_each_pair's_order": {"agree": 6, "disagree": 0}, "mean_difference": -0.56, "mean_absolute_difference_as_percent_of_the_mean_size": 40.5, "mean_absolute_difference_in_changes_between_members_as_percent_of_their_mean_size": 11.2}, "RPBE against HSE06": {"on_each_member's_sign": {"agree": 4, "disagree": 0}, "on_each_pair's_order": {"agree": 5, "disagree": 1}, "mean_difference": 0.415, "mean_absolute_difference_as_percent_of_the_mean_size": 30.0, "mean_absolute_difference_in_changes_between_members_as_percent_of_their_mean_size": 11.6}}}]}